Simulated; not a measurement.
{"formula": "TiSnS3", "space_group": "Pnma", "property": "phonon spectrum", "method": {"name": "harmonic phonons by finite displacements in r²SCAN+rVV10", "program": "The DFT code for the forces and phonopy 4.13 for the interpolation, with our own scripts for the force constants and sums", "known_error": "In our tests of r²SCAN on insulators without moments, the highest optical frequency at Γ, without any longitudinal shift, was typically 1.3% from the measured one (91 crystals) and the entropy at 298 K 1.2% (62), with nine in ten within about 6 and 4%, but one soft polar mode was 30% too low."}, "notes": ["The force constants are from frozen waves at 8 distinct wavevectors, on a superlattice that is at least 7 Å across.", "The LO–TO splitting is from Born charges and ε∞ found by perturbation theory with r²SCAN.", "The optical frequencies at Γ are without the shift of the longitudinal modes.", "The sums over the modes are given whether or not the crystal survives to each temperature, and leave out anharmonicity and thermal expansion.", "An instability between the calculated wavevectors could be missed, as could a weak one to a uniform strain.", "The Debye temperature is that of a Debye spectrum with the same mean frequency, and can lie far from the usual one, which rests on the sound waves.", "The dispersion's lines are in the reciprocal axes of the conventional cell, and run from Γ up to the wave that doubles the primitive cell. A point with * is interpolated, which is least sure for the lowest branches, and can make a real mode imaginary. At ζ = 0 the longitudinal modes have their shift for that direction. On a superlattice under 10 Å across, a low mode with * can be off by half or more, as one was in our test of HfVGe.", "Wavevectors q are in the reciprocal axes of the conventional cell.", "The values leave out spin–orbit coupling."], "caution": "Some of these results are doubtful; see the notes after them.", "structure": {"cell": {"a": 8.971, "b": 3.563, "c": 13.435}, "sites": [["Ti", "4c", 0.1566, 0.25, 0.0477], ["Sn", "4c", 0.0454, 0.25, 0.6714], ["S", "4c", 0.0139, 0.25, 0.8946], ["S", "4c", 0.1795, 0.25, 0.4915], ["S", "4c", 0.2581, 0.25, 0.2146]], "relaxed_in": "r²SCAN+rVV10", "starting_structure": "a calculated one from the Alexandria database"}, "values": {"has_imaginary_modes": false, "highest_frequency_cm-1": 376, "optical_frequencies_at_gamma_cm-1": [38, 42, 44, 45, 47, 48, 49, 60, 63, 63, 65, 70, 70, 87, 90, 96, 99, 124, 127, 128, 133, 163, 164, 173, 180, 210, 219, 223, 224, 226, 229, 231, 235, 239, 242, 244, 245, 250, 253, 258, 269, 269, 276, 281, 281, 300, 308, 309, 313, 324, 328, 331, 332, 342, 349, 357, 371], "highest_longitudinal_frequency_at_gamma_cm-1": 376, "frequencies_at_zone_boundary_cm-1": {"q = (0, 0, 1/2)": [25, 25, 28, 28, 36, 36, 48, 48, 48, 48, 62, 62, 69, 69, 70, 70, 84, 84, 100, 100, 126, 126, 133, 133, 164, 164, 176, 176, 215, 215, 225, 225, 228, 228, 233, 233, 241, 241, 245, 245, 255, 255, 267, 267, 273, 273, 280, 280, 305, 305, 313, 313, 325, 325, 334, 334, 349, 349, 373, 373], "q = (1/2, 0, 0)": [34, 34, 38, 38, 43, 43, 45, 45, 49, 49, 62, 62, 70, 70, 74, 74, 78, 78, 99, 99, 133, 133, 134, 134, 155, 155, 171, 171, 218, 218, 219, 219, 228, 228, 232, 232, 242, 242, 243, 243, 258, 258, 274, 274, 277, 277, 289, 289, 302, 302, 320, 320, 324, 324, 334, 334, 352, 352, 362, 362], "q = (1/2, 0, 1/2)": [34, 34, 38, 38, 41, 41, 42, 42, 51, 51, 62, 62, 70, 70, 77, 77, 81, 81, 97, 97, 131, 131, 133, 133, 155, 155, 171, 171, 217, 217, 219, 219, 227, 227, 232, 232, 242, 242, 244, 244, 260, 260, 270, 270, 278, 278, 289, 289, 304, 304, 320, 320, 324, 324, 334, 334, 345, 345, 367, 367], "q = (0, 1/2, 0)": [39, 39, 45, 45, 70, 70, 78, 78, 80, 80, 82, 82, 94, 94, 99, 99, 143, 143, 144, 144, 194, 194, 194, 194, 201, 201, 201, 201, 217, 217, 226, 226, 237, 237, 245, 245, 255, 255, 255, 255, 259, 259, 261, 261, 285, 285, 291, 291, 298, 298, 299, 299, 322, 322, 326, 326, 333, 333, 338, 338], "q = (0, 1/2, 1/2)": [39, 39, 45, 45, 69, 69, 77, 77, 82, 82, 83, 83, 95, 95, 98, 98, 142, 142, 145, 145, 194, 194, 196, 196, 200, 200, 201, 201, 215, 215, 225, 225, 240, 240, 244, 244, 253, 253, 256, 256, 261, 261, 262, 262, 285, 285, 290, 290, 298, 298, 299, 299, 322, 322, 326, 326, 332, 332, 339, 339], "q = (1/2, 1/2, 0)": [42, 42, 42, 42, 76, 76, 76, 76, 80, 80, 80, 80, 96, 96, 96, 96, 143, 143, 143, 143, 196, 196, 196, 196, 201, 201, 201, 201, 218, 218, 218, 218, 244, 244, 244, 244, 255, 255, 255, 255, 269, 269, 269, 269, 283, 283, 283, 283, 300, 300, 300, 300, 322, 322, 322, 322, 335, 335, 335, 335], "q = (1/2, 1/2, 1/2)": [43, 43, 43, 43, 76, 76, 76, 76, 80, 80, 80, 80, 97, 97, 97, 97, 144, 144, 144, 144, 195, 195, 195, 195, 202, 202, 202, 202, 217, 217, 217, 217, 244, 244, 244, 244, 255, 255, 255, 255, 269, 269, 269, 269, 282, 282, 282, 282, 300, 300, 300, 300, 322, 322, 322, 322, 335, 335, 335, 335]}, "dispersion_cm-1": {"(ζ, 0, 0)": {"ζ = 0": [0, 0, 0, 38, 42, 44, 45, 47, 48, 49, 60, 63, 63, 65, 70, 70, 87, 93, 96, 99, 124, 128, 132, 133, 163, 164, 173, 180, 211, 219, 223, 224, 226, 229, 231, 235, 239, 242, 244, 245, 250, 258, 269, 269, 276, 281, 281, 285, 300, 309, 313, 324, 326, 328, 331, 342, 349, 351, 357, 371], "ζ = 1/4*": [22, 23, 29, 39, 41, 41, 44, 48, 50, 50, 60, 63, 65, 68, 70, 70, 87, 87, 94, 101, 128, 130, 133, 134, 159, 161, 171, 176, 212, 219, 221, 225, 226, 227, 231, 234, 240, 242, 243, 245, 253, 259, 271, 271, 278, 278, 284, 288, 301, 308, 312, 323, 325, 328, 332, 338, 351, 353, 357, 368], "ζ = 1/2": [34, 34, 38, 38, 43, 43, 45, 45, 49, 49, 62, 62, 70, 70, 74, 74, 78, 78, 99, 99, 133, 133, 134, 134, 155, 155, 171, 171, 218, 218, 219, 219, 228, 228, 232, 232, 242, 242, 243, 243, 258, 258, 274, 274, 277, 277, 289, 289, 302, 302, 320, 320, 324, 324, 334, 334, 352, 352, 362, 362]}, "(0, ζ, 0)": {"ζ = 0": [0, 0, 0, 38, 42, 44, 45, 47, 48, 49, 60, 63, 63, 65, 70, 80, 87, 90, 96, 99, 124, 127, 133, 163, 164, 173, 180, 210, 219, 223, 224, 226, 229, 231, 231, 235, 242, 244, 245, 250, 253, 258, 269, 269, 276, 281, 281, 300, 308, 309, 313, 324, 326, 328, 331, 332, 342, 349, 357, 371], "ζ = 1/4*": [20, 24, 36, 40, 44, 48, 52, 57, 83, 88, 91, 94, 100, 101, 103, 111, 122, 124, 157, 158, 166, 169, 179, 187, 197, 200, 202, 206, 218, 220, 222, 227, 230, 234, 235, 237, 250, 253, 259, 266, 267, 273, 274, 275, 281, 281, 281, 292, 296, 297, 303, 305, 312, 315, 319, 320, 329, 331, 338, 340], "ζ = 1/2": [39, 39, 45, 45, 70, 70, 78, 78, 80, 80, 82, 82, 94, 94, 99, 99, 143, 143, 144, 144, 194, 194, 194, 194, 201, 201, 201, 201, 217, 217, 226, 226, 237, 237, 245, 245, 255, 255, 255, 255, 259, 259, 261, 261, 285, 285, 291, 291, 298, 298, 299, 299, 322, 322, 326, 326, 333, 333, 338, 338]}, "(0, 0, ζ)": {"ζ = 0": [0, 0, 0, 38, 43, 44, 45, 47, 48, 49, 60, 63, 65, 70, 70, 76, 87, 90, 96, 99, 124, 127, 128, 138, 163, 164, 173, 180, 210, 223, 224, 224, 226, 229, 231, 235, 239, 242, 244, 245, 253, 258, 264, 269, 269, 276, 281, 281, 300, 308, 312, 313, 324, 328, 332, 332, 342, 357, 371, 376], "ζ = 1/4*": [13, 15, 21, 34, 38, 42, 46, 48, 49, 49, 60, 63, 65, 70, 70, 79, 79, 90, 98, 100, 125, 127, 129, 136, 163, 164, 174, 179, 212, 219, 224, 225, 226, 228, 232, 234, 240, 241, 244, 245, 253, 257, 265, 268, 271, 277, 277, 282, 302, 307, 312, 313, 324, 327, 333, 333, 344, 355, 371, 375], "ζ = 1/2": [25, 25, 28, 28, 36, 36, 48, 48, 48, 48, 62, 62, 69, 69, 70, 70, 84, 84, 100, 100, 126, 126, 133, 133, 164, 164, 176, 176, 215, 215, 225, 225, 228, 228, 233, 233, 241, 241, 245, 245, 255, 255, 267, 267, 273, 273, 280, 280, 305, 305, 313, 313, 325, 325, 334, 334, 349, 349, 373, 373]}}, "density_of_states": {"bin_width_cm-1": 20, "percent_of_modes": [0, 5, 7, 5, 8, 4, 3, 3, 3, 6, 6, 8, 8, 8, 8, 7, 8, 2, 1]}, "mean_frequency_cm-1": 199, "mean_frequency_by_element_cm-1": {"Ti": 186, "Sn": 87, "S": 240}, "debye_temperature_of_the_mean_frequency_K": 381, "widest_gap_cm-1": 0, "zero_point_energy_meV_per_atom": 36.9, "vibrational_free_energy_meV_per_atom": {"50 K": 36, "100 K": 32, "200 K": 14, "298 K": -14, "600 K": -142, "1000 K": -371}, "vibrational_entropy_J_per_K_mol_atoms": {"50 K": 4.4, "100 K": 11.1, "200 K": 23.1, "298 K": 31.8, "600 K": 48.4, "1000 K": 61.0}, "isochoric_heat_capacity_J_per_K_mol_atoms": {"50 K": 6.4, "100 K": 13.5, "200 K": 20.6, "298 K": 22.8, "600 K": 24.4, "1000 K": 24.7}, "isochoric_specific_heat_at_298_K_J_per_g_K": 0.433, "mean_on_site_force_constant_N_per_m": {"Ti": 125, "Sn": 87, "S": 119}, "rms_displacement_along_one_axis_at_298_K_Å": {"Ti": 0.121, "Sn": 0.159, "S": 0.108}, "rms_displacement_along_one_axis_at_0_K_Å": {"Ti": 0.052, "Sn": 0.05, "S": 0.052}, "rms_displacement_by_axis_at_298_K_Å": {"Ti": {"a": 0.131, "b": 0.121, "c": 0.109}, "Sn": {"a": 0.144, "b": 0.118, "c": 0.204}, "S": {"a": 0.126, "b": 0.091, "c": 0.103}}}, "ground_state": {"method": "r²SCAN+rVV10", "program": "dft", "energy_above_hull_meV_per_atom": 0, "magnetic_order": "none"}, "notes_on_the_results": {"notes": ["The zone's boundary is listed only where a wave doubles the cell. The softest mode there has 47% of its kinetic energy on Sn, 34% on S and 19% on Ti, and moves the atoms mostly along b.", "The spectrum has no gap wider than 6 cm⁻¹.", "The displacements are rough, since they rest on long waves that slide layers, chains or molecules past one another.", "The remaining notes are on the crystal's structure and ground state.", "In r²SCAN+rVV10, a gap as narrow as this crystal's is often half the real one, or less."]}, "run_times": {"this_property": ["r²SCAN+rVV10 single point, 83 runs: from 7 s (20 atoms, 160 k-points) to 2.8 min (40 atoms, 80 k-points) on 16 vCPUs, summing to 1.7 h.", "r²SCAN DFPT permittivity and Born charges with their ground state (20 atoms, 84 k-points, 360-point k-mesh for the density and further k-points of its own for the field's response): 4.2 min on 16 vCPUs (Intel Xeon).", "phonopy, phonon spectrum and thermal properties from given force constants (20 atoms): 4 s on 4 vCPUs (AMD EPYC).", "phonopy, phonon density of states from given force constants (20 atoms): 2 s on 4 vCPUs (AMD EPYC).", "phonopy, phonon dispersion from given force constants (20 atoms): 2 s on 4 vCPUs (AMD EPYC).", "Together these used 29 vCPU-hours."]}}